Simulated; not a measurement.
{"formula": "Ca4SbBr5", "space_group": "C2/m", "property": "relaxed structure and formation energy", "method": {"name": "r²SCAN+rVV10", "program": "dft"}, "notes": ["A learned potential took the relaxation's first steps, and DFT finished it. No distortion of lower symmetry was looked for, except any that an order of spins or orbitals brings, so the crystal may be unstable against one.", "The values with spin–orbit coupling rest on a further run, with no atom moved. All the others leave it out.", "The hull is built from a list of measured and predicted phases of these elements, in the same method. Most of those were relaxed by a learned potential and then loosely by DFT, which in a few left the potential's cell as it was.", "A label such as Ca1 counts that element's sites, in the structure's order.", "The formation energy is relative to fcc Ca, rhombohedral Sb and solid Br₂.", "Our list of phases has no other structure of this formula, so none was compared.", "The gap of a halide in r²SCAN+rVV10 is typically 25 to 35% too narrow, by our tests."], "structure": {"cell": {"a": 18.497, "b": 4.33, "c": 8.466, "beta": 106.35}, "sites": [["Ca", "4i", 0.1704, 0, 0.1151], ["Ca", "4i", 0.495, 0, 0.7476], ["Sb", "2a", 0, 0, 0], ["Br", "2c", 0, 0, 0.5], ["Br", "4i", 0.3317, 0, 0.138], ["Br", "4i", 0.3283, 0, 0.6557]], "relaxed_in": "r²SCAN+rVV10", "before_relaxation": {"source": "a calculated one from the Alexandria database", "space_group": "C2/m", "cell": {"a": 18.784, "b": 4.381, "c": 8.673, "beta": 104.72}, "sites": [["Ca", "4i", 0.1681, 0, 0.1097], ["Ca", "4i", 0.4972, 0, 0.7517], ["Sb", "2a", 0, 0, 0], ["Br", "2c", 0, 0, 0.5], ["Br", "4i", 0.3299, 0, 0.1338], ["Br", "4i", 0.333, 0, 0.6677]]}}, "values": {"formation_energy_eV_per_atom": -2.031, "energy_above_hull_meV_per_atom": 15, "cohesive_energy_eV_per_atom": 3.94, "band_gap_eV": 1.57, "gap_is_direct": false, "least_direct_gap_eV": 1.61, "density_g_per_cm3": 3.48, "volume_Å3_per_atom": 32.53, "magnetic_order": "none", "formation_energy_with_spin_orbit_eV_per_atom": -2.028, "band_gap_with_spin_orbit_eV": 1.53, "least_direct_gap_with_spin_orbit_eV": 1.58, "dimensions_of_bonding": 3, "is_polar": false, "nearest_neighbours_Å": {"Ca–Br": 2.9, "Ca–Sb": 3.02}, "neighbours": {"Ca1": "5 Br (2 at 2.90, 1 at 2.94 and 2 at 3.04 Å) and 1 Sb at 3.03 Å", "Ca2": "4 Br (1 at 2.96, 2 at 3.03 and 1 at 3.08 Å) and 2 Sb at 3.02 Å [CaBr₄, with angles of 89, 91, 93 and 177°]", "Sb": "6 Ca (4 at 3.02 and 2 at 3.03 Å) [octahedron]", "Br1": "4 Ca at 3.03 Å", "Br2": "4 Ca (1 at 2.94, 2 at 3.04 and 1 at 3.08 Å)", "Br3": "3 Ca (2 at 2.90 and 1 at 2.96 Å)"}, "lowest_mixture_of_other_formulas": [{"formula": "Ca3SbBr3", "space_group": "Pm-3m", "share_of_atoms": 0.7, "formation_energy_eV_per_atom": -1.939, "structure_is_by_analogy": true}, {"formula": "CaBr2", "space_group": "R-3m", "share_of_atoms": 0.3, "formation_energy_eV_per_atom": -2.298, "structure_is_from": "Alexandria"}], "energy_above_that_mixture_meV_per_atom": 15}, "notes_on_the_results": {"notes": ["Through its 5 Br, Ca1 shares edges with 4 Ca, and corners with 5 Ca (Ca–Br–Ca 91 to 166°). Through its 4 Br, Ca2 shares an edge with 1 Ca, and corners with 9 Ca (Ca–Br–Ca 91 to 180°). That count leaves out Sb.", "The CaBr₂ in the mixture lies 7 meV per atom below a measured form, which is in space group Pnnm (COD 4031227).", "No moments survive from a start with parallel spins.", "The band gap is indirect, from Γ to the zone-boundary point k = (1, 0, 0). The least direct gap lies at the zone-boundary point k = (1, 0, 0). Here k is in the reciprocal axes of the conventional cell."], "on_the_method": {"known_error": "On compounds with a large volume per atom in our tests, it missed measured formation enthalpies by 0.06 eV per atom and volumes by 1.7% on average. Its competing phases and elements may have used any of our builds. Put on one zero, their energies agreed within 0.13 meV per atom in nine of ten, but about one magnetic run in fifty ended in another state."}}, "run_times": {"relaxation_and_ground_state": ["The learned potential PET-MAD, first guess at the structure, which DFT may not use (10 atoms): 10 s on 4 vCPUs (Intel Xeon).", "r²SCAN+rVV10 single point, 3 runs (10 atoms): from 8 s (24 k-points) to 25 s (36 k-points, spin-polarised) on 4 vCPUs (Intel Xeon), summing to 54 s.", "r²SCAN+rVV10 relaxation (10 atoms, 36 k-points, 6 steps): 19 s on 4 vCPUs (Intel Xeon 6975P-C).", "r²SCAN+rVV10 single point with band energies, 2 runs (10 atoms, 36 k-points): 19 s (bands at 10 k-points) and 24 s (bands at 65 k-points) on 4 vCPUs (Intel Xeon).", "r²SCAN+rVV10+SOC single point with band energies (10 atoms, 24 k-points, bands at 10 k-points): 30 s on 4 vCPUs (Intel Xeon Platinum 8488C).", "Together these used 10 vCPU-minutes."]}}